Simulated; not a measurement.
{"formula": "Cu7Al", "space_group": "Fm-3m", "property": "phonon spectrum", "method": {"name": "harmonic phonons by finite displacements in r²SCAN", "program": "The DFT code for the forces and phonopy 4.13 for the interpolation, with our own scripts for the force constants and sums", "known_error": "In our tests on crystals that r²SCAN makes metals without moments, the entropy at 298 K was typically 2% from the measured one and at worst 13% too low (13 crystals), the highest optical frequency at Γ, without any longitudinal shift, typically 4% and at worst 14% (14), and the zone's boundary wasn't tested."}, "notes": ["The force constants are from frozen waves at 6 distinct wavevectors, on a superlattice that is at least 14 Å across.", "The electrons are smeared by 0.15 eV, which weakens any anomaly that comes from the Fermi surface.", "The sums over the modes are given whether or not the crystal survives to each temperature, and leave out anharmonicity, thermal expansion and the electrons' part.", "The k-points can move a metal's low modes far: in our tests a denser mesh raised one by half in one metal, and made a large imaginary one real in another.", "An instability that the Fermi surface causes between the calculated wavevectors could be missed, as could a weak one to a uniform strain.", "The Debye temperature is that of a Debye spectrum with the same mean frequency, and can lie far from the usual one, which rests on the sound waves.", "The dispersion's lines are in the reciprocal axes of the conventional cell, and run from Γ up to the wave that doubles the primitive cell. A point with * is interpolated, which is least sure for the lowest branches, and can make a real mode imaginary."], "structure": {"cell": {"a": 7.222}, "sites": [["Cu", "4a", 0, 0, 0], ["Cu", "24d", 0, 0.25, 0.25], ["Al", "4b", 0.5, 0.5, 0.5]], "relaxed_in": "r²SCAN", "starting_structure": "a calculated one from the Alexandria database"}, "values": {"has_imaginary_modes": false, "highest_frequency_cm-1": 319, "optical_frequencies_at_gamma_cm-1": [108, 108, 114, 114, 114, 115, 115, 115, 174, 174, 174, 193, 193, 193, 241, 241, 241, 248, 319, 319, 319], "frequencies_at_zone_boundary_cm-1": {"L": [81, 81, 89, 89, 148, 148, 148, 153, 165, 165, 165, 169, 169, 170, 170, 175, 184, 227, 227, 229, 231, 299, 312, 312], "X": [112, 112, 112, 119, 128, 128, 145, 145, 162, 166, 166, 166, 166, 177, 183, 206, 206, 206, 206, 214, 215, 301, 305, 305]}, "dispersion_cm-1": {"(ζ, 0, 0)": {"ζ = 0": [0, 0, 0, 108, 108, 114, 114, 114, 115, 115, 115, 174, 174, 174, 193, 193, 193, 241, 241, 241, 248, 319, 319, 319], "ζ = 1/4*": [38, 38, 53, 108, 115, 116, 116, 118, 123, 123, 126, 171, 173, 173, 190, 191, 191, 238, 239, 239, 245, 317, 317, 317], "ζ = 1/2": [73, 73, 102, 110, 117, 118, 118, 139, 142, 142, 146, 166, 168, 168, 190, 190, 190, 229, 230, 230, 236, 310, 312, 312], "ζ = 3/4*": [101, 101, 112, 118, 121, 121, 145, 155, 155, 158, 158, 160, 160, 165, 196, 196, 197, 216, 219, 219, 222, 304, 307, 307], "ζ = 1": [112, 112, 112, 119, 128, 128, 145, 145, 162, 166, 166, 166, 166, 177, 183, 206, 206, 206, 206, 214, 215, 301, 305, 305]}, "(ζ, ζ, 0)": {"ζ = 0": [0, 0, 0, 108, 108, 114, 114, 114, 115, 115, 115, 174, 174, 174, 193, 193, 193, 241, 241, 241, 248, 319, 319, 319], "ζ = 1/4*": [24, 53, 86, 113, 116, 118, 120, 122, 123, 132, 138, 168, 172, 172, 184, 189, 194, 235, 235, 237, 242, 314, 315, 317], "ζ = 1/2": [57, 99, 119, 121, 123, 128, 136, 141, 150, 154, 158, 166, 170, 171, 183, 184, 206, 218, 223, 227, 229, 304, 307, 312], "ζ = 3/4*": [89, 119, 121, 126, 126, 130, 137, 143, 151, 157, 159, 167, 179, 193, 196, 196, 197, 208, 214, 214, 218, 302, 303, 307], "ζ = 1": [112, 112, 112, 119, 128, 128, 145, 145, 162, 166, 166, 166, 166, 177, 183, 206, 206, 206, 206, 214, 215, 301, 305, 305]}, "(ζ, ζ, ζ)": {"ζ = 0": [0, 0, 0, 108, 108, 114, 114, 114, 115, 115, 115, 174, 174, 174, 193, 193, 193, 241, 241, 241, 248, 319, 319, 319], "ζ = 1/8*": [22, 22, 57, 111, 111, 117, 117, 118, 120, 120, 123, 172, 173, 173, 190, 190, 193, 239, 239, 239, 246, 317, 318, 318], "ζ = 1/4*": [44, 44, 108, 109, 109, 127, 128, 128, 135, 135, 143, 166, 171, 171, 184, 184, 196, 232, 235, 235, 240, 310, 315, 315], "ζ = 3/8*": [65, 65, 100, 100, 139, 142, 142, 147, 153, 153, 160, 161, 170, 170, 178, 178, 197, 227, 229, 229, 234, 303, 313, 313], "ζ = 1/2": [81, 81, 89, 89, 148, 148, 148, 153, 165, 165, 165, 169, 169, 170, 170, 175, 184, 227, 227, 229, 231, 299, 312, 312]}}, "density_of_states": {"bin_width_cm-1": 20, "percent_of_modes": [0, 0, 1, 2, 4, 9, 13, 15, 14, 11, 8, 10, 0, 0, 0, 12]}, "mean_frequency_cm-1": 179, "mean_frequency_by_element_cm-1": {"Cu": 164, "Al": 281}, "debye_temperature_of_the_mean_frequency_K": 342, "widest_gap_cm-1": 51, "branch_groups": [{"branches": 21, "range_cm-1": [0, 248], "kinetic_energy_percent": {"Cu": 98}}, {"branches": 3, "range_cm-1": [299, 319], "kinetic_energy_percent": {"Al": 83, "Cu": 17}}], "zero_point_energy_meV_per_atom": 33.2, "vibrational_free_energy_meV_per_atom": {"50 K": 33, "100 K": 30, "200 K": 13, "298 K": -14, "600 K": -141, "1000 K": -368}, "vibrational_entropy_J_per_K_mol_atoms": {"50 K": 2.2, "100 K": 9.3, "200 K": 22.2, "298 K": 31.2, "600 K": 48.0, "1000 K": 60.6}, "isochoric_heat_capacity_J_per_K_mol_atoms": {"50 K": 5.7, "100 K": 15.0, "200 K": 21.5, "298 K": 23.3, "600 K": 24.5, "1000 K": 24.8}, "isochoric_specific_heat_at_298_K_J_per_g_K": 0.395, "mean_on_site_force_constant_N_per_m": {"Cu": 110, "Al": 131}, "rms_displacement_along_one_axis_at_298_K_Å": {"Cu": 0.083, "Al": 0.079}, "rms_displacement_along_one_axis_at_0_K_Å": {"Cu": 0.043, "Al": 0.05}}, "ground_state": {"method": "r²SCAN", "program": "dft", "energy_above_hull_meV_per_atom": 9, "magnetic_order": "none"}, "notes_on_the_results": {"notes": ["The zone's boundary is listed only where a wave doubles the cell. The softest mode there has 100% of its kinetic energy on Cu, and moves the atoms mostly across the wavevector. Cu moves furthest."]}, "run_times": {"this_property": ["r²SCAN single point (8 atoms, 1,024 k-points): 10 s on 4 vCPUs (AMD EPYC).", "r²SCAN single point, 19 runs: from 22 s (8 atoms, 1,024 k-points) to 4.0 min (32 atoms, 256 k-points) on 16 vCPUs, summing to 40 min.", "phonopy, phonon spectrum and thermal properties from given force constants (8 atoms): 1 s on 4 vCPUs (AMD EPYC).", "phonopy, phonon density of states from given force constants (8 atoms): 2 s on 4 vCPUs (AMD EPYC).", "phonopy, phonon dispersion from given force constants (8 atoms): 1 s on 4 vCPUs (AMD EPYC).", "Together these used 11 vCPU-hours."]}}